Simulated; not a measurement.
{"formula": "La3NiIr2Zn3", "space_group": "P-62m", "property": "surface energy and work function", "of": {"face": "(1 0 -1 0)", "terminations": ["Ir, with La at 0.54 Å beneath it as cut", "Zn, with LaNiZn at 1.40 Å beneath it as cut"]}, "method": {"name": "r²SCAN on a slab", "program": "dft", "known_error": "In our r²SCAN tests, work functions were 0.2 eV too low on average and up to 0.7 (37 faces of 16 crystals), and five elements' mean surface energies within 21% of measurement; compounds' are untested."}, "notes": ["The slab has no spin, so any moment that Ni would take up at the face is left out.", "The surface stress is rough: in our test on one face of a metal, it went from 0.8 to 1.9 N/m with the mesh and the thickness.", "The slab's two sides differ, so its energy and stress are their means, and any pair of numbers is in the order of the terminations.", "The slab is bare and stoichiometric. A learned potential (PET-OMat) chose its cut and starting positions, from which r²SCAN relaxed it, with its middle held. A reconstruction may have been missed, and no other thickness was tried.", "The values leave out spin–orbit coupling."], "structure": {"cell": {"a": 7.319, "c": 3.975}, "sites": [["La", "3f", 0.4181, 0, 0], ["Ni", "1a", 0, 0, 0], ["Ir", "2d", "1/3", "2/3", 0.5], ["Zn", "3g", 0.7785, 0, 0.5]], "relaxed_in": "r²SCAN", "starting_structure": "a calculated one from the Open Quantum Materials Database", "slab": {"atoms": 18, "thickness_A": 12.7, "surface_cell": {"a": 3.97, "b": 7.32, "gamma": 90.0}}}, "values": {"mean_surface_energy_J_per_m2": 0.99, "work_function_eV": [3.14, 3.54], "mean_tensile_surface_stress_averaged_over_directions_N_per_m": 0.5, "outer_atoms_move_out_from_slab_middle_A": [{"Ir": -0.33}, {"Zn": -0.25}]}, "ground_state": {"method": "r²SCAN", "program": "dft", "energy_above_hull_meV_per_atom": 15, "magnetic_order": "none"}, "notes_on_the_results": {"notes": ["The cut breaks 20.6 La–Zn (3.30 to 3.31 Å), 10.3 Ir–Zn (2.94 Å), 6.9 La–Ir (2.96 Å), 6.9 La–La (3.80 Å) and 3.4 La–Ni (3.06 Å) bonds per nm², for the two new faces together.", "Another cut of this face gives 1.03 J/m², as the mean of its two sides."]}, "run_times": {"this_property": ["The learned potential PET-OMat, first guess at the structure, which DFT may not use (9 atoms): 9 s on 4 vCPUs (AMD EPYC).", "The learned potential PET-OMat, screening and relaxations of candidate slabs, 4 runs (at most 112 atoms): from 20 s (1 face) to 4.0 min (10 faces) on 16 vCPUs (AMD EPYC), summing to 6.0 min.", "r²SCAN relaxation in a fixed cell, 5 runs (cell with vacuum): from 16 s (27 atoms, 25 k-points, 5 steps) to 5.8 min (54 atoms, 20 k-points, 9 steps) on 16 vCPUs, summing to 9.5 min.", "r²SCAN single point, 7 runs: from 17 s (27 atoms, 64 k-points, cell with vacuum) to 3.0 min (36 atoms, 56 k-points, cell with vacuum) on 16 vCPUs, summing to 8.4 min.", "r²SCAN single point, 3 runs (9 atoms): from 49 s (1,088 k-points) to 3.1 min (1,260 k-points) on 4 vCPUs (Intel Xeon), summing to 6.9 min.", "Together these used 6.9 vCPU-hours.", "These runs were for 5 cuts of its faces together."]}}